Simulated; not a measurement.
{"material": "InSe on Mo₀.₅W₀.₅S₂", "family": "stacked monolayers of unlike semiconductors", "design": {"first": "Mo0.5W0.5S2", "second": "InSe"}, "what": "The band offsets of one monolayer on another. The barrier for an electron is the second sheet's conduction edge less the first's, and for a hole the first's valence edge less the second's. Where a sheet's two faces are of different elements, the one named last faces the other sheet. A polar sheet's free structure may be given either way up. No sheet's stability was tested. Structures are Cartesian, in Å.", "method": "Each free sheet is relaxed in r²SCAN+rVV10 within its structure type, after a rough relaxation in PBEsol. Its band edges against the vacuum are HSE06's, with r²SCAN's shift by spin–orbit coupling. A slightly strained common cell, relaxed in r²SCAN+rVV10, adds the dipole that joining makes. It stands for a twisted or incommensurate stack, on which the spacing and binding depend. The sheets' mixing of states and screening of each other are left out, as are excitons, and an alloy is one ordered cell. All is in VASP, without spin polarisation.", "check_against_measurements": {"summary": "No barrier for electrons was scored against a measurement in this family. Five between dichalcogenides of Mo, W or Pt were missed by 0.07 eV on average (Baranowski 2017, Li 2021, Catanzaro 2023, Zhao 2024, Zhang 2025). The one that was found for another sheet, from MoS₂ into BN, is converted from two measurements for holes that disagree (Xing 2020, Huberich 2026), and the calculation is 1.3 eV under their mean. The barrier for holes failed its check, mostly through doubtful measurements that it missed by up to 2.8 eV, as from WSe₂ into SnS₂ (Zribi 2019). It was 0.4 to 0.5 eV too small into BN from three dichalcogenides (Ulstrup 2019, Sushko 2020, Magorrian 2022), and 0.4 too large from MoSe₂ into PbI₂ (Xiao 2020). From WS₂ into GaS it is 0.97 eV, against 0.58 for stoichiometric GaS and 0.92 for a sulphur-poor film (Lu 2021). The least change below is a guess from those misses. No binding energy was checked.", "properties": {"barrier for electrons": {"bar": "unchecked", "least_change_taken_as_resolved": "0.6 eV"}}, "failed": {"barrier for holes": "an error in a change of 1.12 eV, against a bar of 0.35 and 1.07 for predicting no change, mostly through three doubtful measurements among nine"}}, "caution": "Some of these results are doubtful; see the notes after them.", "first": {"name": "Mo0.5W0.5S2", "formula": "MoWS4", "structure_type": "trigonal prisms, with the metals ordered in a 2×2 cell", "edges_against_the_facing_vacuum_eV": {"r2SCAN": {"valence": -6.015, "conduction": -4.175}, "HSE06": {"valence": -6.237, "conduction": -4.026}, "HSE06_with_spin_orbit_shift": {"valence": -6.098, "conduction": -4.047}}, "edges_in_this_cell's_zone": ["K", "K"], "gap_eV": 2.051, "least_direct_gap_eV": 2.051, "vacuum_rise_from_far_to_facing_side_eV": 0.0, "before_relaxing": {"symbols": ["S", "Mo", "S", "S", "Mo", "S", "S", "W", "S", "S", "W", "S"], "cell": [[6.3142, 0.0, 0.0], [-3.1571, 5.468258, 0.0], [0.0, 0.0, 17.153204]], "positions": [[-0.0, 1.822753, 7.0], [0.0, 0.0, 8.576602], [-0.0, 1.822753, 10.153204], [-1.57855, 4.556881, 7.0], [-1.57855, 2.734129, 8.576602], [-1.57855, 4.556881, 10.153204], [3.1571, 1.822753, 7.0], [3.1571, 0.0, 8.576602], [3.1571, 1.822753, 10.153204], [1.57855, 4.556881, 7.0], [1.57855, 2.734129, 8.576602], [1.57855, 4.556881, 10.153204]]}, "relaxed": {"symbols": ["S", "Mo", "S", "S", "Mo", "S", "S", "W", "S", "S", "W", "S"], "cell": [[6.349885, 0.000298, 0.0], [-3.174685, 5.498715, 0.0], [0.0, 0.0, 17.119215]], "positions": [[0.002468, 1.83433, 7.0], [0.004849, 0.0028, 8.559608], [0.002468, 1.83433, 10.119215], [-1.584874, 4.583688, 7.0], [-1.582493, 2.752157, 8.559608], [-1.584874, 4.583688, 10.119215], [3.172849, 1.831845, 7.001734], [-0.004997, 5.49583, 8.559608], [3.172849, 1.831845, 10.117481], [1.585507, 4.581203, 7.001734], [1.582345, 2.746472, 8.559608], [1.585507, 4.581203, 10.117481]]}}, "second": {"name": "InSe", "formula": "InSe", "structure_type": "like GaSe, with pairs of bonded cations", "edges_against_the_facing_vacuum_eV": {"r2SCAN": {"valence": -6.247, "conduction": -4.191}, "HSE06": {"valence": -6.51, "conduction": -4.098}, "HSE06_with_spin_orbit_shift": {"valence": -6.481, "conduction": -4.092}}, "edges_in_this_cell's_zone": ["0.26 Å⁻¹ from Γ", "Γ"], "gap_eV": 2.388, "least_direct_gap_eV": 2.426, "vacuum_rise_from_far_to_facing_side_eV": 0.0, "before_relaxing": {"symbols": ["Se", "In", "In", "Se"], "cell": [[4.0348, 0.0, 0.0], [-2.0174, 3.494239, 0.0], [0.0, 0.0, 19.238218]], "positions": [[0.0, 2.329493, 7.0], [0.0, 0.0, 8.199109], [0.0, 0.0, 11.039109], [0.0, 2.329493, 12.238218]]}, "relaxed": {"symbols": ["Se", "In", "In", "Se"], "cell": [[4.011502, 0.0, 0.0], [-2.005751, 3.474063, 0.0], [0.0, 0.0, 19.338105]], "positions": [[-0.0, 2.316042, 7.0], [-0.0, 0.0, 8.276036], [-0.0, 0.0, 11.062069], [-0.0, 2.316042, 12.338105]]}}, "alignment": "type II, with electrons in InSe and holes in Mo₀.₅W₀.₅S₂, 2.02 eV apart", "barriers_from_first_into_second_eV": {"electron": -0.031, "hole": 0.368}, "stack": {"principal_strains": [[-0.0258, -0.0259], [0.028, 0.028]], "spacing_A": 3.454, "rigid_binding_meV_per_A2": 14.42, "rise_of_second_sheet_by_the_dipole_eV": 0.015, "before_relaxing": {"symbols": ["S", "Mo", "S", "S", "Mo", "S", "S", "W", "S", "S", "W", "S", "S", "Mo", "S", "S", "Mo", "S", "S", "W", "S", "S", "W", "S", "S", "Mo", "S", "S", "Mo", "S", "S", "W", "S", "S", "W", "S", "S", "Mo", "S", "S", "Mo", "S", "S", "W", "S", "S", "W", "S", "Se", "In", "In", "Se", "Se", "In", "In", "Se", "Se", "In", "In", "Se", "Se", "In", "In", "Se", "Se", "In", "In", "Se", "Se", "In", "In", "Se", "Se", "In", "In", "Se", "Se", "In", "In", "Se", "Se", "In", "In", "Se"], "cell": [[12.371082, 0.0, 0.0], [6.18554, 10.714282, 0.0], [0.0, 0.0, 25.79632]], "positions": [[4.639155, 4.461605, 7.0], [3.092771, 5.351686, 8.559608], [4.639155, 4.461605, 10.119215], [7.731926, 4.461604, 7.0], [6.18554, 5.351686, 8.559608], [7.731926, 4.461604, 10.119215], [3.09277, 1.788165, 7.001734], [7.731926, 2.684481, 8.559608], [3.09277, 1.788165, 10.117481], [6.185541, 1.788165, 7.001734], [4.639155, 2.684482, 8.559608], [6.185541, 1.788165, 10.117481], [10.824696, 4.461605, 7.0], [9.278311, 5.351686, 8.559608], [10.824696, 4.461605, 10.119215], [13.917467, 4.461604, 7.0], [12.371081, 5.351686, 8.559608], [13.917467, 4.461604, 10.119215], [9.278311, 1.788165, 7.001734], [13.917467, 2.684481, 8.559608], [9.278311, 1.788165, 10.117481], [12.371081, 1.788165, 7.001734], [10.824696, 2.684482, 8.559608], [12.371081, 1.788165, 10.117481], [7.731926, 9.818745, 7.0], [6.185541, 10.708827, 8.559608], [7.731926, 9.818745, 10.119215], [10.824696, 9.818745, 7.0], [9.278311, 10.708827, 8.559608], [10.824696, 9.818745, 10.119215], [6.18554, 7.145306, 7.001734], [10.824696, 8.041622, 8.559608], [6.18554, 7.145306, 10.117481], [9.278311, 7.145306, 7.001734], [7.731925, 8.041623, 8.559608], [9.278311, 7.145306, 10.117481], [13.917466, 9.818745, 7.0], [12.371082, 10.708827, 8.559608], [13.917466, 9.818745, 10.119215], [17.010237, 9.818745, 7.0], [15.463851, 10.708827, 8.559608], [17.010237, 9.818745, 10.119215], [12.371081, 7.145306, 7.001734], [17.010237, 8.041622, 8.559608], [12.371081, 7.145306, 10.117481], [15.463852, 7.145306, 7.001734], [13.917466, 8.041623, 8.559608], [15.463852, 7.145306, 10.117481], [6.495541, 6.122379, 18.79632], [4.433694, 7.312855, 17.520284], [4.433694, 7.312855, 14.734251], [6.495541, 6.122379, 13.458215], [10.619234, 6.122379, 18.79632], [8.557388, 7.312855, 17.520284], [8.557388, 7.312855, 14.734251], [10.619234, 6.122379, 13.458215], [14.742928, 6.122379, 18.79632], [12.681081, 7.312855, 17.520284], [12.681081, 7.312855, 14.734251], [14.742928, 6.122379, 13.458215], [4.433694, 2.550952, 18.79632], [2.371847, 3.741427, 17.520284], [2.371847, 3.741427, 14.734251], [4.433694, 2.550952, 13.458215], [8.557388, 2.550952, 18.79632], [6.495541, 3.741427, 17.520284], [6.495541, 3.741427, 14.734251], [8.557388, 2.550952, 13.458215], [12.681082, 2.550952, 18.79632], [10.619235, 3.741427, 17.520284], [10.619235, 3.741427, 14.734251], [12.681082, 2.550952, 13.458215], [8.557387, 9.693806, 18.79632], [0.31, 0.17, 17.520284], [0.31, 0.17, 14.734251], [8.557387, 9.693806, 13.458215], [12.681081, 9.693806, 18.79632], [4.433694, 0.17, 17.520284], [4.433694, 0.17, 14.734251], [12.681081, 9.693806, 13.458215], [16.804775, 9.693806, 18.79632], [8.557388, 0.17, 17.520284], [8.557388, 0.17, 14.734251], [16.804775, 9.693806, 13.458215]]}, "relaxed": {"symbols": ["S", "Mo", "S", "S", "Mo", "S", "S", "W", "S", "S", "W", "S", "S", "Mo", "S", "S", "Mo", "S", "S", "W", "S", "S", "W", "S", "S", "Mo", "S", "S", "Mo", "S", "S", "W", "S", "S", "W", "S", "S", "Mo", "S", "S", "Mo", "S", "S", "W", "S", "S", "W", "S", "Se", "In", "In", "Se", "Se", "In", "In", "Se", "Se", "In", "In", "Se", "Se", "In", "In", "Se", "Se", "In", "In", "Se", "Se", "In", "In", "Se", "Se", "In", "In", "Se", "Se", "In", "In", "Se", "Se", "In", "In", "Se"], "cell": [[12.371082, 0.0, 0.0], [6.18554, 10.714282, 0.0], [0.0, 0.0, 25.891121]], "positions": [[4.639129, 4.462445, 7.022999], [3.092639, 5.353168, 8.609588], [4.639097, 4.466279, 10.201417], [7.732027, 4.464057, 7.021662], [6.185668, 5.353337, 8.609091], [7.732418, 4.46365, 10.199881], [3.09599, 1.787566, 7.020563], [7.732829, 2.682979, 8.608818], [3.087559, 1.782759, 10.195602], [6.184191, 1.786639, 7.024494], [4.638793, 2.683263, 8.613468], [6.187849, 1.784662, 10.199901], [10.82471, 4.467471, 7.018809], [9.278548, 5.352604, 8.610362], [10.825039, 4.456486, 10.196309], [13.917504, 4.465494, 7.020488], [12.370989, 5.352322, 8.610526], [13.916862, 4.460445, 10.198013], [9.275066, 1.790112, 7.012392], [13.916717, 2.68221, 8.604078], [9.283891, 1.777727, 10.185263], [12.372752, 1.791511, 7.008146], [10.824901, 2.681513, 8.599263], [12.368079, 1.774427, 10.178748], [7.737555, 9.819207, 7.007266], [6.185416, 10.709612, 8.584222], [7.721172, 9.823995, 10.180486], [10.826256, 9.819734, 7.019949], [9.277437, 10.709306, 8.604033], [10.822069, 9.822, 10.198084], [6.187703, 7.137828, 7.012821], [10.82434, 8.040612, 8.610471], [6.182079, 7.151513, 10.1862], [9.281655, 7.140979, 7.020168], [7.731197, 8.040553, 8.599643], [9.272973, 7.146585, 10.195724], [13.912024, 9.819515, 7.013483], [12.371582, 10.709262, 8.609518], [13.927288, 9.823187, 10.189978], [17.008492, 9.819347, 7.0], [15.464213, 10.709633, 8.590831], [17.014151, 9.824298, 10.167097], [12.369488, 7.141999, 7.022348], [17.010421, 8.040534, 8.592494], [12.373649, 7.144643, 10.198198], [15.460216, 7.138591, 7.014988], [13.918213, 8.040645, 8.604913], [15.470055, 7.150037, 10.189335], [6.496161, 6.122708, 18.889831], [4.434513, 7.312688, 17.67161], [4.432469, 7.305706, 14.866189], [6.49639, 6.116544, 13.64579], [10.618878, 6.122322, 18.888556], [8.556075, 7.312359, 17.671434], [8.559012, 7.310273, 14.86428], [10.620046, 6.123315, 13.636521], [14.742297, 6.122178, 18.88923], [12.681827, 7.31414, 17.670862], [12.680529, 7.313032, 14.864067], [14.741331, 6.118992, 13.642479], [4.433988, 2.549914, 18.891121], [2.372403, 3.741469, 17.670635], [2.374657, 3.740796, 14.86546], [4.435372, 2.55262, 13.637546], [8.558087, 2.551635, 18.89024], [6.495542, 3.740107, 17.670975], [6.494945, 3.740077, 14.867625], [8.552899, 2.555304, 13.644716], [12.681569, 2.551377, 18.888574], [10.618896, 3.741212, 17.671206], [10.615798, 3.746382, 14.864167], [12.683215, 2.558003, 13.649441], [8.557901, 9.693153, 18.888982], [0.313437, 0.170446, 17.671854], [0.314148, 0.17254, 14.863688], [8.564331, 9.693248, 13.648104], [12.680602, 9.694377, 18.889462], [4.43335, 0.172843, 17.670961], [4.43361, 0.172418, 14.865607], [12.677373, 9.695047, 13.641557], [16.805138, 9.694424, 18.887716], [8.556549, 0.17302, 17.672384], [8.550052, 0.172188, 14.865292], [16.801841, 9.691951, 13.661614]]}}, "notes_on_the_results": {"warnings": ["One barrier is too near zero for this method to settle the type of alignment."]}, "run_times": ["r²SCAN+rVV10 relaxation of a free sheet in VASP, on 5×5 k-points (12 atoms): 887 s on 16 vCPUs (AMD EPYC).", "r²SCAN and HSE06 bands of a free sheet in VASP, on 6×6 k-points (12 atoms): 373 s on 60 vCPUs (Intel Xeon).", "r²SCAN bands of a free sheet with spin–orbit coupling in VASP, on 6×6 k-points (12 atoms): 262 s on 60 vCPUs (Intel Xeon).", "r²SCAN+rVV10 relaxation of a free sheet in VASP, on 8×8 k-points (4 atoms): 367 s on 16 vCPUs (AMD EPYC).", "r²SCAN and HSE06 bands of a free sheet in VASP, on 12×12 k-points (4 atoms): 353 s on 16 vCPUs (AMD EPYC).", "r²SCAN bands of a free sheet with spin–orbit coupling in VASP, on 24×24 k-points (4 atoms): 667 s on 16 vCPUs (AMD EPYC).", "r²SCAN+rVV10 search for the stack's spacing in VASP, on 2×2 k-points (84 atoms): 1,769 s on 60 vCPUs (AMD EPYC).", "r²SCAN+rVV10 relaxation of the stack in VASP, on 2×2 k-points (84 atoms): 1,348 s on 60 vCPUs (Intel Xeon).", "r²SCAN+rVV10 energy and dipole of the stack in VASP, on 2×2 k-points (84 atoms): 3,743 s on 60 vCPUs (AMD EPYC).", "r²SCAN+rVV10 energy and dipole of the stack's lower sheet in VASP, on 2×2 k-points (48 atoms): 291 s on 60 vCPUs (Intel Xeon).", "r²SCAN+rVV10 energy and dipole of the stack's upper sheet in VASP, on 2×2 k-points (36 atoms): 221 s on 60 vCPUs (Intel Xeon)."]}